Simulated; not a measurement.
{"formula": "FeCl2·2H2O", "space_group": "C2/m", "property": "effective masses", "method": {"name": "r²SCAN+U+rVV10 without spin–orbit coupling or phonons, as the bare bands' conductivity masses, averaged over each edge's carriers at 300 K", "program": "The DFT code and BoltzTraP2 26.3.1"}, "notes": ["A carrier's mass is the harmonic mean over directions.", "The distance to the next band is the least at one k-point, among the states within 0.1 eV of the edge.", "The moments are held in their order, which a real crystal may have lost at 300 K. Another order, even of nearly the same energy, can halve or double a heavy mass.", "Values are capped at 50 mₑ. A heavier mass is only rough, and the interpolation's noise can make it far too light.", "These masses can depend strongly on the U, and with the same U two codes differed by a quarter in one of our tests. Real carriers in such a crystal may hop as small polarons, which are left out.", "The remaining notes are on the crystal's structure and ground state.", "In our tests on oxides, the gap in r²SCAN with a U missed measured ones by 0.5 eV on average, and was about as often too wide as too narrow.", "r²SCAN+U+rVV10 can choose the wrong magnetic order, or give one to a crystal that really has none."], "caution": "Some of these results are doubtful; see the notes after them.", "values": {"electron_mass_mₑ": 16, "electron_masses_by_direction_mₑ": {"at 3° from the normal to the ab plane": 5.9, "at 3° from a": "over 50", "along b": "over 50"}, "electron_density_of_states_mass_mₑ": 11, "effective_density_of_conduction_states_at_300_K_per_cm3": 9.7e+20, "distance_to_the_next_conduction_band_of_its_spin_eV": 0.21, "hole_mass_mₑ": 20, "hole_masses_by_direction_mₑ": {"at 2° from c": 8.2, "at 2° from the normal to the bc plane": 36, "along b": "over 50"}, "hole_density_of_states_mass_mₑ": 21, "effective_density_of_valence_states_at_300_K_per_cm3": 2.4e+21, "distance_to_the_next_valence_band_of_its_spin_eV": 0.79}, "structure": {"cell": {"a": 7.184, "b": 8.418, "c": 3.634, "beta": 97.61}, "sites": [["Fe", "2a", 0, 0, 0], ["O", "4g", 0, 0.2437, 0], ["H", "8j", 0.0841, 0.3121, 0.1629], ["Cl", "4i", 0.2442, 0, 0.5521]], "relaxed_in": "r²SCAN+U+rVV10 (U = 2.5 eV on Fe)", "starting_structure": "a measured one from the Crystallography Open Database"}, "ground_state": {"method": "r²SCAN+U+rVV10", "program": "dft", "energy_above_hull_meV_per_atom": 0, "magnetic_order": "antiferromagnetic"}, "notes_on_the_results": {"notes": ["Electrons: 5.90 mₑ at 3° from the normal to the ab plane, 87 at 3° from a and 140 along b, with a harmonic mean of 15.9. Their density-of-states mass, with all bands and valleys, is 11.5 mₑ. At the edge's own wavevector, the next band of its spin lies 0.27 eV higher. Among the states within 0.1 eV of the edge, that vertical distance falls to about 0.21 eV.", "Holes: 8.25 mₑ at 2° from c, 35.9 at 2° from the normal to the bc plane and 26000 along b, with a harmonic mean of 20.1. Their density-of-states mass, with all bands and valleys, is 20.8 mₑ. At the edge's own wavevector, the next band of its spin lies 1.25 eV lower. Among the states within 0.1 eV of the edge, that vertical distance falls to about 0.79 eV.", "The magnetic cell is twice as large as the crystal's primitive cell. That folds the bands, so the next band can be the same one, brought from another wavevector."], "on_the_method": {"known_error": "We have no test on magnets or on bands as narrow as its electrons' and holes', whose masses depend strongly on the functional and the U, and whose real carriers often hop as small polarons."}}, "run_times": {"this_property": ["r²SCAN+U+rVV10 single point with band energies, 5 runs (18 atoms, 180 k-points, spin-polarised): from 11 s (bands at 78 k-points) to 30 s (bands at 320 k-points) on 16 vCPUs (AMD EPYC), summing to 90 s.", "BoltzTraP2, band interpolation and Boltzmann transport (18 atoms, 8 bands, 272 irreducible k-points): 4 s on 4 vCPUs (AMD EPYC).", "Together these used 24 vCPU-minutes."]}}